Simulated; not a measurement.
{"formula": "Mn2HfF8", "space_group": "C2/m", "property": "magnetic ground state among collinear orders", "method": {"name": "r²SCAN+U (U = 1.7 eV on Mn)", "program": "dft", "known_error": "On oxides and halides with a U in our tests, it told rightly whether a magnet has a net moment or is an antiferromagnet in 158 of 184, missed measured ordered moments by 0.3 μB on average, and gave an order to 10 of 11 that really have none. Its competing phases and elements may have used any of our builds. Put on one zero, their energies agreed within 0.13 meV per atom in nine of ten, but about one magnetic run in fifty ended in another state."}, "notes": ["The moments are spins alone, and a site's is that within a sphere whose radius is about 0.4 of its atom's shortest bond.", "A label such as F2 counts that element's sites, in the structure's order.", "The values with spin–orbit coupling rest on a further run, with no atom moved and the spins started along c. All the others leave it out.", "In our tests on five chlorides and bromides, the gap in r²SCAN with a U was up to 1.5 eV too narrow. We have tested no fluoride, whose gap may be several eV too narrow."], "caution": "Some of these results are doubtful; see the notes after them.", "values": {"magnetic_order": "antiferromagnetic", "kind_of_order_is_decided_in_this_method": true, "net_moment_μB_per_formula_unit": 0.0, "site_moments_μB": {"Mn": [4.25, -4.25], "F2": [0.04, -0.04]}, "with_spin_orbit": {"sizes_of_spin_moments_μB": {"Mn": 4.25}}, "without_it_on_the_same_k_points": {"sizes_of_spin_moments_μB": {"Mn": 4.25}}, "list_of_orders": [{"order": "the ground state's order (spins opposed in none of the Mn–Mn pairs at 3.29 Å, all at 3.37 Å, all at 4.29 Å and all at 4.42 Å)", "energy_meV_per_magnetic_atom": -4.1}, {"order": "spins opposed in none of the Mn–Mn pairs at 3.29 Å, all at 3.37 Å, none at 4.29 Å and all at 4.42 Å", "energy_meV_per_magnetic_atom": -4.0}, {"order": "spins opposed in none of the Mn–Mn pairs at 3.29 Å, all at 3.37 Å, half at 4.29 Å and all at 4.42 Å", "energy_meV_per_magnetic_atom": -3.9}, {"order": "spins opposed in all of the Mn–Mn pairs at 3.29 Å, none at 3.37 Å, half at 4.29 Å and all at 4.42 Å", "energy_meV_per_magnetic_atom": -3.4}, {"order": "parallel spins", "energy_meV_per_magnetic_atom": 0}]}, "structure": {"cell": {"a": 9.346, "b": 7.128, "c": 4.425, "beta": 102}, "sites": [["Mn", "4i", 0.3639, 0, 0.6828], ["Hf", "2a", 0, 0, 0], ["F", "4i", 0.1466, 0, 0.7327], ["F", "4i", 0.406, 0, 0.2218], ["F", "8j", 0.1205, 0.2043, 0.2432]], "relaxed_in": "r²SCAN+U (U = 1.7 eV on Mn)", "starting_structure": "a calculated one from the Alexandria database"}, "ground_state": {"method": "r²SCAN+U", "program": "dft", "energy_above_hull_meV_per_atom": 45}, "notes_on_the_results": {"notes": ["By their coarse meshes of k-points, the list's energies can be several meV off.", "Spins are parallel out to 3.29 Å, and opposed in all of the Mn–Mn pairs at 3.37 Å and in all at 4.29 Å. The pairs that F bridges at over 140° are Mn–F–Mn at 4.42 Å (160°), all opposed.", "This is the lowest state found from 17 collinear starts. The list's distances and energies, per Mn, are from rougher runs with fewer k-points, on the structure relaxed from parallel spins. With the full k-points, and relaxed only where that promised a gain, this state lies 4.1 meV per Mn below parallel spins. Relaxing this order promised next to no gain, so its structure is the one to which the parallel start relaxed. The list leaves out further states, from −3.2 up."]}}